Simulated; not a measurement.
{"formula": "Pd8Al21", "space_group": "I4_1/a", "property": "surface energy and work function", "of": {"face": "(1 0 0)", "terminations": ["Pd, with Pd at 0.40 Å and PdAl3 at 0.52 Å beneath it as cut", "PdAl3, with 2 Al at 0.45 Å beneath it as cut"]}, "method": {"name": "r²SCAN on a slab", "program": "dft", "known_error": "In our r²SCAN tests, work functions were 0.2 eV too low on average and up to 0.7 (37 faces of 16 crystals), and five elements' mean surface energies within 21% of measurement; compounds' are untested."}, "notes": ["The surface stress is rough: in our test on one face of a metal, it went from 0.8 to 1.9 N/m with the mesh and the thickness.", "The cut breaks 23.1 Al–Al (2.70 to 3.25 Å) and 23.1 Pd–Al (2.54 to 3.07 Å) bonds per nm², for the two new faces together.", "The slab's two sides differ, so its energy and stress are their means, and any pair of numbers is in the order of the terminations.", "The slab is bare and stoichiometric. A learned potential (PET-OMat) chose its cut and starting positions, from which r²SCAN relaxed it, with its middle held. A reconstruction may have been missed, and no other thickness was tried."], "values": {"mean_surface_energy_J_per_m2": 1.31, "work_function_eV": [4.55, 4.35], "mean_tensile_surface_stress_averaged_over_directions_N_per_m": 1.9, "outer_atoms_move_out_from_slab_middle_A": [{"Pd": -0.41}, {"Al": -0.1, "Pd": -0.17}]}, "structure": {"origin_choice": 2, "cell": {"a": 12.979, "c": 10.684}, "sites": [["Pd", "16f", 0.0933, 0.1195, 0.9694], ["Pd", "16f", 0.0999, 0.4635, 0.6688], ["Al", "4a", 0, 0.25, 0.125], ["Al", "16f", 0.0088, 0.4679, 0.145], ["Al", "16f", 0.054, 0.1608, 0.7249], ["Al", "16f", 0.0711, 0.1565, 0.3524], ["Al", "16f", 0.0865, 0.498, 0.4267], ["Al", "16f", 0.2105, 0.032, 0.1493]], "relaxed_in": "r²SCAN", "starting_structure": "a calculated one from the Materials Project", "slab": {"atoms": 116, "thickness_A": 13.0, "surface_cell": {"a": 10.68, "b": 12.98, "gamma": 90.0}}}, "ground_state": {"method": "r²SCAN", "program": "dft", "energy_above_hull_meV_per_atom": 0, "magnetic_order": "none"}, "notes_on_the_results": {"notes": ["Another cut of this face gives 1.27 J/m², as the mean of its two sides.", "Another cut of this face gives 1.34 J/m²."]}, "run_times": {"this_property": ["The learned potential PET-OMat, first guess at the structure, which DFT may not use (58 atoms): 13 s on 4 vCPUs (Intel Xeon).", "The learned potential PET-OMat, screening and relaxations of candidate slabs, 8 runs: from 7 s (at most 112 atoms) to 13 min (at most 200 atoms, 12 faces) on 16 vCPUs, summing to 19 min.", "r²SCAN relaxation in a fixed cell, 7 runs (116 atoms, cell with vacuum): from 2.2 min (16 k-points, 5 steps) to 4.0 min (16 k-points, 6 steps) on 16 vCPUs (AMD EPYC), summing to 21 min.", "r²SCAN single point, 10 runs: from 1.9 min (58 atoms, 288 k-points) to 4.9 min (116 atoms, 36 k-points, cell with vacuum) on 16 vCPUs (AMD EPYC), summing to 32 min.", "Together these used 19 vCPU-hours.", "These runs were for 7 cuts of its faces together."]}}